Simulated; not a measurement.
{"property": "core-level binding energies and their shifts (XPS)", "surface": "bare monoclinic HfO₂(-111)", "species": "AlEt3 (triethylaluminium), adsorbed whole. Its Al is bonded to 1 O of the surface; 1 of its C is bonded to 1 Hf of the surface.", "structure_from": "r²SCAN+rVV10 in our DFT code relaxed it, after a search with a learned potential. It's the lowest structure found in which the adsorbate stays whole, and its reactions, which may lead lower, weren't searched for. In that functional it lies at -2.72 eV from the clean slab and the free adsorbate.", "series": ["Core levels after adsorption of compounds of Al on bare monoclinic HfO₂(-111), changing the ligands", "Core levels after adsorption of AlEt3 on bare oxides, changing the oxide", "Core levels after adsorption of AlEt3 on monoclinic HfO₂(-111), changing how the surface is ended"], "slab": "The slab was cut from the bulk crystal, with 3 trilayers, of which the lowest is held. Its back is bare and relaxed. Here its cell has 72 O, 36 Hf, Al, 6 C and 15 H in all, on 1.31 nm², which makes 0.76 of the added species per nm².", "definition": "A binding energy is the energy that takes one electron out of that atom's core shell, with the other electrons relaxed and the nuclei held, as in the main line of an X-ray photoelectron spectrum (XPS). It counts from the clean face's vacuum level, with the substrate's own lines held where they are on the clean face, as spectra are aligned in practice. A measured spectrum counts from the sample's Fermi level, and so lies several eV lower, so it's the distances between the lines here, the substrate's included, that compare with one. A shift is this line less the other, so that a positive one is a higher binding energy. Its initial-state part is the change in the depth of the shell's Kohn–Sham level without a hole, and its final-state part is the rest, which is negative where the hole is better screened. Satellites, multiplets and vibrations are left out.", "method": "Plane-wave PAW DFT in VASP 6.6.1, in r²SCAN, HSE06 and PBEsol, all on that one structure, with a cutoff of 450 eV, real-space projectors, Gaussian smearing of 0.05 eV, the Γ point, and the Coulomb kernel cut off across the vacuum. The PAW files are O, Hf_sv_GW, Al_GW, C and H. Each energy is the difference of two self-consistent total energies, with and without the hole (ΔSCF). The hole is spherical and has no spin, and the rest of the core is frozen. The runs have no spin. The electron leaves the slab. Our own classical correction turns the thin slab, with a hole in every cell, into a thick solid with one hole. It treats the hole as a charge in a layered dielectric (after Komsa and Pasquarello, Phys. Rev. Lett. 110, 095505, 2013), whose permittivity is the slab's own answer to a field in r²SCAN. With a hole the bands' fillings are held, with few or no empty bands, so VASP's warnings of too few bands and of their order are expected. The energy is minimised until a step gains under 3 meV, or for at most 16 steps (twice, if those still gain over 30), in PBEsol from the ground state's orbitals, and then in each other functional from the last one's. That aims at the state which grows out of the ground state, though where the hole pulls an empty level down, electrons can drift into it. Charges are Bader's, from critic2, and count the hole's own. They're only a rough guide to a shift, since a hole makes its atom's basin swell, and the border between two atoms of one element moves easily. So a species' gain of Bader electrons overstates what the hole draws from the slab, most of all where its atom is bonded to the surface. A bond here is a distance within about 0.4 Å of the sum of two covalent radii.", "scale": "The calculation gives only differences, so each functional is made to match one measured line of each element, which no shift depends on: Al 2p3/2 at 72.7 eV from the Fermi level in aluminium (as given by Preobrajenski et al., 2021), with HSE06 made to match r²SCAN on AlCl3 gas instead; C 1s at 290.84 eV in CH4 gas (as given by Wang and Chong, 2025); Hf 4f7/2 at 14.2 eV from the Fermi level in hafnium (as given by the X-Ray Data Booklet), with HSE06 made to match r²SCAN on HfCl4 gas instead; O 1s at 539.9 eV in H2O gas (as given by Ozaki et al., 2016). ", "known_errors": "Our lab check was on OH, water and small molecules on oxides, half of them on TiO₂. r²SCAN missed 14 measured shifts between two lines of one element in one sample by 0.30 eV on average, or 11% of their mean size (HSE06 by 0.31 eV and PBEsol by 0.29 eV), and by 1.1 at most, and had the right sign in 14 of the 14 of 0.2 eV or more. It missed 4 distances between lines of unlike elements by 0.34 eV on average, or 0.16% (HSE06 by 0.26 eV and PBEsol by 0.53 eV), and by 0.5 at most. That met our own marks. It had no case like this one, with such a species on this sort of substrate, so these values' errors may be larger. A transition metal's own line in a compound is less sure: r²SCAN missed 6 measured shifts of Ti, Cr, Fe and Co between gases by 0.45 eV on average, or 18% (HSE06 by 0.30 eV). The scale of Al and Hf is set in a metallic crystal, and carries over to other materials less well. On such scales r²SCAN's binding energies of gases were off from measurements by -0.1 to +0.1 eV for Sn, -1.2 to -0.3 eV for Ti, -1.1 to -0.3 eV for Cr, +0.3 to +0.4 eV for Fe and +0.2 to +0.9 eV for Co (at most 0.3%), and no other element was tested. A distance between such a line and another element's has that error too, and shifts between like compounds should be surer. On the molecules by which we chose the PAW files, r²SCAN's shifts differed on average from those of all-electron PySCF, whose whole core relaxes, by 0.15 eV for Al (6%; 6 molecules; 0.09 eV in the final-state part alone), 0.05 eV for C (1%; 10 molecules; 0.03 eV in the final-state part alone), 0.04 eV for Hf (2%; 3 molecules; 0.25 eV in the final-state part alone) and 0.03 eV for O (2%; 8 molecules; 0.05 eV in the final-state part alone). In tests on a few insulators and semiconductors, a line moved by 0.03 eV on average and 0.16 at most with the holes twice as far apart, at the same coverage (21 holes, in PBEsol); by 0.03 eV on average and 0.10 at most with a thicker slab (9 holes, in PBEsol); by 0.01 eV on average and 0.08 at most with a finer k-mesh (15 holes, in PBEsol); by 0.03 eV on average and 0.13 at most with a cutoff of 600 eV and exact projectors (9 holes, in r²SCAN). Between our thin slabs of one compound, the distance of the substrate's own lines from each other varies by up to about 0.4 eV (0.7 in SrTiO₃). No shift of a surface species from a free molecule was checked against measurements, and such a one also has the error of the face's vacuum level. The lines are for this coverage, and include the field of the species in the other cells. In three PBEsol tests outside metals, a quarter of the coverage moved a line by 0.14 to 0.37 eV, or 14 to 27% of the species' change to the vacuum level. A line also depends on its structure: bonds 0.02 Å shorter moved one molecule's Hf 4f by 0.22 eV.", "substrate": {"about": "Its own lines are of a hole on one atom near the clean slab's middle, which is only 4 Å under its outermost atoms, moved by their initial-state shifts to the mean of that element's atoms there.", "binding_energy_eV": {"Hf 4f7/2": {"r²SCAN": 21.57, "HSE06": 21.54, "PBEsol": 21.24}, "O 1s": {"r²SCAN": 535.48, "HSE06": 535.48, "PBEsol": 535.65}}, "standard_deviation_of_those_atoms'_levels_in_r²SCAN_eV": {"Hf": 0.1, "O": 0.33}, "electronic_permittivity_in_the_slab's_middle_in_r²SCAN": 4.6, "change_of_the_vacuum_level_from_the_clean_face's_in_r²SCAN_eV": -0.05}, "lines": [{"line": "Al 2p3/2", "atom": "Al1", "which_is": "Al in AlEt3, bonded to 3 C, and to O of the surface", "atoms_like_it_with_itself": 1, "bond_lengths_ang": {"C": [1.98, 2.0, 2.11], "surface O": [1.78]}, "height_over_the_clean_face's_outermost_heavy_atom_ang": 1.7, "binding_energy_eV": {"r²SCAN": 77.38, "HSE06": 77.31, "PBEsol": 77.3}, "shifts": [{"from": "free AlEt3's Al bonded to 3 C", "eV": {"r²SCAN": -1.52, "HSE06": -1.57, "PBEsol": -1.57}, "initial-state_part_in_r²SCAN_eV": -0.24, "final-state_part_in_r²SCAN_eV": -1.28}], "in_r²SCAN": {"bader_charge_without_and_with_the_hole_e": [2.33, 2.44], "species'_gain_of_bader_electrons_with_the_hole": 0.21, "correction_for_the_hole's_images_already_included_eV": 2.64}}, {"line": "C 1s", "atom": "C2", "which_is": "C in AlEt3, bonded to 2 H, C and Al, and to Hf of the surface", "atoms_like_it_with_itself": 1, "bond_lengths_ang": {"H": [1.1, 1.11], "C": [1.53], "Al": [2.11], "surface Hf": [2.63]}, "height_over_the_clean_face's_outermost_heavy_atom_ang": 1.7, "binding_energy_eV": {"r²SCAN": 288.76, "HSE06": 288.79, "PBEsol": 288.87}, "shifts": [{"from": "free AlEt3's C bonded to 2 H, C and Al", "eV": {"r²SCAN": -0.61, "HSE06": -0.61, "PBEsol": -0.61}, "initial-state_part_in_r²SCAN_eV": 0.73, "final-state_part_in_r²SCAN_eV": -1.34}], "in_r²SCAN": {"bader_charge_without_and_with_the_hole_e": [-0.7, -1.33], "species'_gain_of_bader_electrons_with_the_hole": 0.19, "correction_for_the_hole's_images_already_included_eV": 2.62}}, {"line": "C 1s", "atom": "C3", "which_is": "C in AlEt3, bonded to 2 H, C and Al", "atoms_like_it_with_itself": 1, "bond_lengths_ang": {"H": [1.1, 1.1], "C": [1.54], "Al": [1.98]}, "height_over_the_clean_face's_outermost_heavy_atom_ang": 2.9, "binding_energy_eV": {"r²SCAN": 288.12, "HSE06": 288.15, "PBEsol": 288.25}, "shifts": [{"from": "free AlEt3's C bonded to 2 H, C and Al", "eV": {"r²SCAN": -1.24, "HSE06": -1.25, "PBEsol": -1.23}, "initial-state_part_in_r²SCAN_eV": -0.34, "final-state_part_in_r²SCAN_eV": -0.9}], "in_r²SCAN": {"bader_charge_without_and_with_the_hole_e": [-0.61, -1.29], "species'_gain_of_bader_electrons_with_the_hole": 0.11, "correction_for_the_hole's_images_already_included_eV": 2.82}}, {"line": "C 1s", "atom": "C4", "which_is": "C in AlEt3, bonded to 2 H, C and Al", "atoms_like_it_with_itself": 1, "bond_lengths_ang": {"H": [1.1, 1.11], "C": [1.54], "Al": [2.0]}, "height_over_the_clean_face's_outermost_heavy_atom_ang": 1.9, "binding_energy_eV": {"r²SCAN": 288.59, "HSE06": 288.62, "PBEsol": 288.67}, "shifts": [{"from": "free AlEt3's C bonded to 2 H, C and Al", "eV": {"r²SCAN": -0.77, "HSE06": -0.77, "PBEsol": -0.81}, "initial-state_part_in_r²SCAN_eV": 0.4, "final-state_part_in_r²SCAN_eV": -1.17}], "in_r²SCAN": {"bader_charge_without_and_with_the_hole_e": [-0.49, -1.23], "species'_gain_of_bader_electrons_with_the_hole": 0.13, "correction_for_the_hole's_images_already_included_eV": 2.67}}, {"line": "C 1s", "atom": "C5", "which_is": "C in AlEt3, bonded to 3 H and C", "atoms_like_it_with_itself": 1, "bond_lengths_ang": {"H": [1.09, 1.1, 1.1], "C": [1.54]}, "height_over_the_clean_face's_outermost_heavy_atom_ang": 2.3, "binding_energy_eV": {"r²SCAN": 289.31, "HSE06": 289.32, "PBEsol": 289.31}, "shifts": [{"from": "free AlEt3's C bonded to 3 H and C", "eV": {"r²SCAN": -1.03, "HSE06": -1.03, "PBEsol": -1.06}, "initial-state_part_in_r²SCAN_eV": 0.08, "final-state_part_in_r²SCAN_eV": -1.11}], "in_r²SCAN": {"bader_charge_without_and_with_the_hole_e": [0.04, -1.07], "species'_gain_of_bader_electrons_with_the_hole": 0.09, "correction_for_the_hole's_images_already_included_eV": 2.75}}, {"line": "C 1s", "atom": "C6", "which_is": "C in AlEt3, bonded to 3 H and C", "atoms_like_it_with_itself": 2, "bond_lengths_ang": {"H": [1.09, 1.1, 1.1], "C": [1.54]}, "height_over_the_clean_face's_outermost_heavy_atom_ang": 1.9, "binding_energy_eV": {"r²SCAN": 289.71, "HSE06": 289.71, "PBEsol": 289.68}, "shifts": [{"from": "free AlEt3's C bonded to 3 H and C", "eV": {"r²SCAN": -0.64, "HSE06": -0.64, "PBEsol": -0.69}, "initial-state_part_in_r²SCAN_eV": 0.64, "final-state_part_in_r²SCAN_eV": -1.28}], "in_r²SCAN": {"bader_charge_without_and_with_the_hole_e": [0.03, -1.08], "species'_gain_of_bader_electrons_with_the_hole": 0.1, "range_of_the_like_atoms'_initial-state_shifts_from_this_one_eV": [0.0, 0.3], "correction_for_the_hole's_images_already_included_eV": 2.65}}, {"line": "Hf 4f7/2", "atom": "Hf7", "which_is": "surface Hf bonded to 6 O, and to C of the species", "atoms_like_it_with_itself": 1, "bond_lengths_ang": {"O": [2.06, 2.11, 2.11, 2.19, 2.22, 2.24], "species C": [2.63]}, "height_over_the_clean_face's_outermost_heavy_atom_ang": -0.8, "binding_energy_eV": {"r²SCAN": 21.61, "HSE06": 21.6, "PBEsol": 21.26}, "shifts": [{"from": "the substrate's own line", "eV": {"r²SCAN": 0.04, "HSE06": 0.06, "PBEsol": 0.02}, "initial-state_part_in_r²SCAN_eV": 0.05, "final-state_part_in_r²SCAN_eV": -0.01}], "in_r²SCAN": {"bader_charge_without_and_with_the_hole_e": [2.63, 2.73], "correction_for_the_hole's_images_already_included_eV": 2.35}}, {"line": "O 1s", "atom": "O8", "which_is": "surface O bonded to 2 Hf, and to Al of the species", "atoms_like_it_with_itself": 1, "bond_lengths_ang": {"Hf": [2.02, 2.11], "species Al": [1.78]}, "height_over_the_clean_face's_outermost_heavy_atom_ang": 0.0, "binding_energy_eV": {"r²SCAN": 535.15, "HSE06": 535.1, "PBEsol": 535.28}, "shifts": [{"from": "the substrate's own line", "eV": {"r²SCAN": -0.34, "HSE06": -0.39, "PBEsol": -0.37}, "initial-state_part_in_r²SCAN_eV": -0.75, "final-state_part_in_r²SCAN_eV": 0.41}], "in_r²SCAN": {"bader_charge_without_and_with_the_hole_e": [-1.42, -0.85], "correction_for_the_hole's_images_already_included_eV": 2.42}}], "agreement_of_the_functionals": {"shifts_whose_sign_they_agree_on": 7, "shifts_whose_sign_they_disagree_on": 0, "other_shifts_within_0.1_eV_of_zero_in_one_or_more": 1, "their_mean_span": "0.03 eV, or 4% of the shifts' mean size"}, "clean_face's_top_atoms'_binding_energies_in_r²SCAN_eV": ["O bonded to 2 Hf, 0.0 Å deep: 534.35", "Hf bonded to 6 O, 1.4 Å deep: 21.67", "O bonded to 3 Hf, 0.5 Å deep: 535.17", "Hf bonded to 7 O, 1.4 Å deep: 21.33", "O bonded to 4 Hf, 2.2 Å deep: 535.37", "O bonded to 3 Hf, 1.0 Å deep: 535.04", "O bonded to 3 Hf, 2.5 Å deep: 535.28"], "structure": {"about": "In Å, with z along the outward normal. The atoms with lines are numbered, and the rest of the species and the slab's nearest atoms follow.", "cell_ang": [[11.87, 0.0, 0.0], [-4.945, 11.033, 0.0], [0.0, 0.0, 23.0]], "atoms": ["Al1 0.00 0.00 0.00", "C2 -1.71 1.23 0.07", "C3 1.33 0.84 1.19", "C4 -0.38 -1.95 0.27", "C5 1.85 2.18 0.64", "C6 0.90 -2.80 0.19", "Hf7 -1.13 1.27 -2.50", "O8 0.54 0.29 -1.67", "C -3.20 0.88 -0.04", "H -3.80 1.36 0.73", "H -3.65 1.24 -0.98", "H -3.37 -0.20 0.01", "H -1.46 1.06 1.13", "H -1.59 2.32 0.01", "H 1.53 -2.63 1.07", "H 0.71 -3.87 0.13", "H 1.53 -2.52 -0.67", "H -1.13 -2.32 -0.45", "H -0.86 -2.14 1.24", "H 2.30 2.03 -0.35", "H 1.04 2.91 0.51", "H 2.61 2.65 1.27", "H 0.93 1.00 2.21", "H 2.18 0.16 1.33", "Hf 1.59 -0.49 -3.21", "O -0.13 0.51 -4.12", "O 0.21 2.90 -2.56", "O -2.90 1.35 -3.79", "O -2.23 3.18 -2.16", "O -2.21 -0.68 -2.32", "Hf -1.67 -2.68 -2.83", "O -5.28 1.58 -2.92", "O 0.33 -2.10 -2.95", "Hf -4.13 -0.23 -3.10", "O 4.01 3.04 -2.24", "Hf 1.46 -3.90 -3.10", "Hf -4.08 3.25 -3.12", "O -0.43 -4.43 -2.57", "O 3.35 -4.30 -2.23", "O -8.48 -0.56 -2.14", "O 2.55 1.45 -3.62", "O -2.87 -4.24 -2.12", "Hf 2.12 3.44 -3.09", "O -5.16 4.03 -1.67", "O 2.70 -2.33 -3.83", "Hf -1.02 4.69 -2.83", "O -6.03 -0.74 -2.55", "Hf -7.28 1.00 -2.83"]}, "run_times": ["the ground state of a slab in VASP, in PBEsol and then r²SCAN and then HSE06, with its answer to a field (130 atoms): 2,786 s on 16 vCPUs (AMD EPYC).", "a core hole of a slab in VASP, in PBEsol and then r²SCAN and then HSE06, 8 runs (130 atoms): 1,727 to 2,901 s each on 16 vCPUs (AMD EPYC, Intel Xeon)."]}